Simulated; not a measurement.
{"formula": "MgMnHfSe4", "space_group": "Imma", "property": "lattice thermal conductivity", "of": {"temperature_K": 300}, "method": {"name": "the phonons' Boltzmann equation with three-phonon, four-phonon and isotope scattering but none by spins, and wave-like tunnelling between branches, on forces from r²SCAN", "program": "The DFT code, phono3py 4.13 and FourPhonon 1.3, with our own scripts for the force constants", "known_error": "In our test of r²SCAN near 300 K on 44 crystals that are bonded in three dimensions, it lay typically 13% above single crystals' measured values and 50% above polycrystals', and one in ten was off by a factor of 2. None of those was a metal or a magnet, or held hydrogen."}, "notes": ["The crystal is taken as perfectly ordered, and any mixing of its elements on one kind of site, as in a solid solution, would usually lower the conductivity, and greatly if their masses differ widely.", "The conductivity is a mean over directions, for the perfect lattice as it is at 0 K, whether or not that survives to this temperature.", "The force constants were fitted to the forces in 50 randomly displaced supercells, with Born charges found by perturbation theory with PBEsol+U, on the crystal as relaxed in that, with a U of 3.9 eV on Mn.", "The forces are those of the antiferromagnetic state that was calculated, at 0 K. Heat that the spins carry is left out, and so is their scattering of phonons. That scattering would lower the lattice's part, above all where the spins are disordered. In our test at 300 K, MnF₂, MnO and MnTe, and NiO and Fe₂O₃ with a U, came out at 0.7 to 1.4 times their measured conductivities, but Cr₂O₃ at 3.4 times.", "The strongest bonds set the cubic forces' share, which says little of a loosely held atom.", "The carriers' medians are weighted by the heat that each mode carries, and that of the free path needn't be the product of the other two. These medians follow whichever modes still carry the heat, so more scattering can raise them.", "Branches are counted from the lowest at each wavevector.", "The phonons' mesh has 490 wavevectors, and a listed mode's share of the heat is that of all its equivalent wavevectors together. The modes nearest Γ also stand for the longer waves that the mesh misses, so their shares, and those of the lowest frequencies, depend on the mesh.", "Tunnelling between branches is in the conductivity, and is left out of the shares of the heat and of the medians.", "An element's sites are numbered in the order in which the structure lists them.", "The heat capacity and the diffusivity too are the vibrations' alone.", "Wavevectors q are in the reciprocal axes of the conventional cell.", "The values leave out spin–orbit coupling.", "The remaining notes are on the crystal's structure and ground state.", "r²SCAN can choose the wrong magnetic order, or give one to a crystal that really has none."], "caution": "The crystal's structure or ground state is in some doubt; see the notes after the results.", "structure": {"cell": {"a": 7.786, "b": 7.83, "c": 11.307}, "sites": [["Mg", "4e", 0, 0.25, 0.641], ["Mn", "4c", 0.25, 0.25, 0.25], ["Hf", "4a", 0, 0, 0], ["Se", "8h", 0, 0.0191, 0.2349], ["Se", "8i", 0.2378, 0.25, 0.0025]], "relaxed_in": "r²SCAN", "starting_structure": "a calculated one from the Alexandria database"}, "values": {"conductivity_W_per_m_K": 2.1, "conductivity_by_axis_W_per_m_K": {"a": 1.8, "b": 2.8, "c": 1.8}, "isotopically_pure_conductivity_W_per_m_K": 2.1, "conductivity_in_100_nm_grains_W_per_m_K": 1.4, "conductivity_by_axis_within_one_100_nm_grain_W_per_m_K": {"a": 1.2, "b": 1.8, "c": 1.1}, "frequency_below_which_heat_is_carried_in_100_nm_grains_cm-1": {"50%": 36, "90%": 130}, "percent_of_heat_by_the_lowest_three_branches_in_100_nm_grains": 67, "lattice_thermal_diffusivity_mm2_per_s": 1.3, "isochoric_heat_capacity_MJ_per_m3_K": 1.6, "heat_carriers": {"median_free_path_nm": 52, "median_speed_km_per_s": 2.0, "median_lifetime_ps": 23, "percent_of_heat_capacity_that_carries_half_the_heat": 0.45}, "frequency_below_which_heat_is_carried_cm-1": {"50%": 28, "90%": 84}, "percent_of_heat_by_frequency_cm-1": {"0 to 20": 27, "20 to 40": 48, "40 to 60": 8, "60 to 80": 6, "80 to 100": 3, "100 to 120": 1, "120 to 140": 1, "140 to 160": 1, "over 160": 4}, "percent_of_heat_by_branch": {"1": 24, "2": 36, "3": 19, "4": 1, "5": 1, "6": 1, "7 to 42": 17}, "modes_that_carry_the_most_heat": [{"branch": 3, "at": "q = (0, 1/7, 0)", "equivalent_wavevectors": 2, "frequency_cm-1": 27, "speed_km_per_s": 4.2, "lifetime_ps": 57, "percent_of_heat": 4.9}, {"branch": 2, "at": "q = (1/7, 1/7, 1/5)", "equivalent_wavevectors": 8, "frequency_cm-1": 24, "speed_km_per_s": 2.2, "lifetime_ps": 55, "percent_of_heat": 3.9}, {"branch": 2, "at": "q = (0, 1/7, 0)", "equivalent_wavevectors": 2, "frequency_cm-1": 14, "speed_km_per_s": 2.3, "lifetime_ps": 150, "percent_of_heat": 3.8}, {"branch": 3, "at": "q = (1/7, 0, 0)", "equivalent_wavevectors": 2, "frequency_cm-1": 24, "speed_km_per_s": 3.7, "lifetime_ps": 57, "percent_of_heat": 3.7}, {"branch": 2, "at": "q = (1/7, 1/7, 0)", "equivalent_wavevectors": 4, "frequency_cm-1": 20, "speed_km_per_s": 2.2, "lifetime_ps": 71, "percent_of_heat": 2.9}, {"branch": 1, "at": "q = (0, 0, 1/5)", "equivalent_wavevectors": 2, "frequency_cm-1": 13, "speed_km_per_s": 2.1, "lifetime_ps": 140, "percent_of_heat": 2.7}, {"branch": 2, "at": "q = (0, 0, 1/5)", "equivalent_wavevectors": 2, "frequency_cm-1": 14, "speed_km_per_s": 2.3, "lifetime_ps": 100, "percent_of_heat": 2.5}, {"branch": 2, "at": "q = (1/7, 0, 0)", "equivalent_wavevectors": 2, "frequency_cm-1": 14, "speed_km_per_s": 2.2, "lifetime_ps": 100, "percent_of_heat": 2.5}], "heat_capacity_weighted_anharmonic_linewidth_percent_of_frequency": 3.7, "cubic_forces_at_classical_thermal_displacements_percent_of_harmonic": 21, "four_phonon_percent_of_heat_carrying_phonons_scattering": 11, "tunnelling_percent_of_conductivity": 11}, "ground_state": {"method": "r²SCAN", "program": "dft", "energy_above_hull_meV_per_atom": 58, "magnetic_order": "antiferromagnetic"}, "notes_on_the_results": {"notes": ["The conductivity would be 11% higher without four-phonon scattering, and unchanged in the relaxation-time approximation.", "Our own correction for the longest sound waves, which phono3py's mesh samples poorly, gives 16% of the conductivity.", "The grains' walls are taken to scatter every phonon. The conductivity in grains includes 0.23 W/(m K) of tunnelling, which was calculated again with the walls' scattering added to the modes' widths. The values by axis within one grain include tunnelling.", "Tunnelling isn't calculated again for the mean values without four-phonon scattering and with one isotope of each element, but is held at 0.23 W/(m K).", "By the fitted force constants, the lowest optical mode at Γ is 46 cm⁻¹, moving the atoms mostly along a, with 85% of its kinetic energy on Hf and 15% on Se (14% on Se2); and the lowest mode of the waves that double the cell, at q = (1/2, 0, 1/2), is 27 cm⁻¹, moving the atoms mostly along b, with 55% of its kinetic energy on Hf and 40% on Se (30% on Se2 and 10% on Se1). Under 40 cm⁻¹ the fit can be off by tens of cm⁻¹, and can hide a weak instability. A mode can be low because its atoms are heavy, so these shares needn't show which atom is held most loosely.", "A separate calculation of its harmonic spectrum, by frozen waves, found no imaginary mode at its own wavevectors.", "The remaining notes are on the crystal's structure and ground state.", "Without a U, the gap in r²SCAN of a compound with moments on an open d shell can be several times too narrow."]}, "run_times": {"this_property": ["Drawing of randomly displaced supercells: 2 s on 4 vCPUs (AMD EPYC).", "r²SCAN single point, 54 runs (spin-polarised): from 2.3 min (112 atoms, 2×2×2 k-mesh) to 9.6 min (140 atoms, 12 k-points) on 16 vCPUs, summing to 4.5 h.", "PBEsol+U single point, 2 runs (28 atoms, 18 k-points, spin-polarised): 39 to 48 s each on 4 vCPUs.", "PBEsol+U single point, 2 runs (28 atoms, spin-polarised): 26 s (72 k-points) and 27 s (64 k-points) on 16 vCPUs (AMD EPYC).", "PBEsol+U search for the lowest filling of the orbitals (28 atoms, 4 k-points, spin-polarised, light settings): 44 s on 4 vCPUs (Intel Xeon).", "PBEsol+U relaxation (28 atoms, 36 k-points, spin-polarised, 5 steps): 38 s on 16 vCPUs (AMD EPYC).", "PBEsol+U single point with band energies, 2 runs (28 atoms, 72 k-points, spin-polarised): 37 s (bands at 4 k-points) and 49 s (bands at 72 k-points) on 16 vCPUs.", "PBEsol+U DFPT permittivity and Born charges with their ground state (28 atoms, 72 k-points, further k-points of its own for the field's response, spin-polarised): 11 min on 16 vCPUs (AMD EPYC).", "phono3py and FourPhonon, phonon Boltzmann transport with three-phonon scattering and randomly sampled four-phonon processes, after a fit of force constants to given forces (14 atoms, 490 three-phonon q-points): 3.1 min on 16 vCPUs (Intel Xeon).", "Together these used 77 vCPU-hours."]}}